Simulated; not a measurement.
{"formula": "La2MnScSe6", "space_group": "P2_1/c", "property": "relaxed structure and formation energy", "method": {"name": "r²SCAN+rVV10", "program": "dft"}, "notes": ["A learned potential took the relaxation's first steps, and DFT finished it. No distortion of lower symmetry was looked for, except any that an order of spins or orbitals brings, so the crystal may be unstable against one.", "The hull is built from a list of measured and predicted phases of these elements, in the same method. Most of those were relaxed by a learned potential and then loosely by DFT, which in a few left the potential's cell as it was.", "In our tests the cohesive energies of 22 transition metals missed by 0.4 eV per atom on average, and a compound carries its elements' errors in proportion.", "A label such as Se1 counts that element's sites, in the structure's order.", "Our list of phases has no other structure of this formula, so none was compared.", "r²SCAN+rVV10 can give a metal moments that are too large, or that the real one lacks, and can choose the wrong order."], "caution": "Some of these results are doubtful; see the notes after them.", "structure": {"cell": {"a": 6.68, "b": 7.591, "c": 11.767, "beta": 124.15}, "sites": [["La", "4e", 0.2037, 0.109, 0.7477], ["Mn", "2a", 0, 0, 0], ["Sc", "2d", 0.5, 0, 0.5], ["Se", "4e", 0.1185, 0.181, 0.4444], ["Se", "4e", 0.2688, 0.6777, 0.4481], ["Se", "4e", 0.3602, 0.0228, 0.2408]], "relaxed_in": "r²SCAN+rVV10", "before_relaxation": {"source": "a calculated one from the Alexandria database", "space_group": "P2_1/c", "cell": {"a": 6.728, "b": 7.62, "c": 11.82, "beta": 124.11}, "sites": [["La", "4e", 0.2025, 0.1105, 0.7471], ["Mn", "2a", 0, 0, 0], ["Sc", "2d", 0.5, 0, 0.5], ["Se", "4e", 0.1188, 0.1812, 0.4443], ["Se", "4e", 0.2665, 0.6764, 0.4478], ["Se", "4e", 0.3594, 0.0218, 0.2399]]}}, "values": {"formation_energy_eV_per_atom": -1.855, "energy_above_hull_meV_per_atom": 38, "cohesive_energy_eV_per_atom": 5.09, "band_gap_eV": 0.0, "states_at_fermi_level_per_eV_per_atom": 0.03, "unenhanced_sommerfeld_coefficient_mJ_per_K2_per_mol_of_atoms": 0.08, "density_g_per_cm3": 5.73, "volume_Å3_per_atom": 24.69, "magnetic_order": "antiferromagnetic", "kind_of_order_is_decided_in_this_method": false, "net_moment_μB_per_formula_unit": 0.0, "dimensions_of_bonding": 3, "is_polar": false, "nearest_neighbours_Å": {"Mn–Se": 2.49, "Sc–Se": 2.63, "La–Se": 3.0}, "neighbours": {"La": "8 Se at 3.00 to 3.37 Å [1 more Se at 3.97 Å]", "Mn": "6 Se (2 at 2.49, 2 at 2.58 and 2 at 2.74 Å) [MnSe₆ octahedron, uneven bonds, angles 86 to 94°]", "Sc": "6 Se (2 at 2.63, 2 at 2.65 and 2 at 2.77 Å) [ScSe₆ octahedron, angles 86 to 94°]", "Se1": "1 Sc at 2.63 Å, 1 Mn at 2.74 Å and 3 La (1 at 3.02, 1 at 3.11 and 1 at 3.33 Å)", "Se2": "1 Mn at 2.58 Å, 1 Sc at 2.77 Å and 3 La (1 at 3.06, 1 at 3.12 and 1 at 3.37 Å)", "Se3": "1 Mn at 2.49 Å, 1 Sc at 2.65 Å (Mn–Se–Sc 143°) and 2 La at 3.00 and 3.01 Å"}, "shortest_distances_of_other_pairs_Å": {"La–Mn": 3.83, "La–Sc": 3.87}, "lowest_mixture_of_other_formulas": [{"formula": "LaScSe3", "space_group": "Pnma", "share_of_atoms": 0.5, "formation_energy_eV_per_atom": -2.188, "structure_is_from": "our own calculations"}, {"formula": "LaSe2", "space_group": "P2_1/c", "share_of_atoms": 0.3, "formation_energy_eV_per_atom": -2.043, "structure_is_from": "the Materials Project"}, {"formula": "MnSe", "space_group": "P6_3/mmc", "share_of_atoms": 0.2, "formation_energy_eV_per_atom": -0.93, "structure_is_from": "the Materials Project"}], "energy_above_that_mixture_meV_per_atom": 38}, "notes_on_the_results": {"notes": ["The states at the Fermi level are averaged over about 0.1 eV. Its bands overlap so little that this average may be what gives it most of them, so they and the Sommerfeld coefficient are only rough.", "Through its 8 Se, La shares faces with 1 Mn and 1 Sc, edges with 4 La, 2 Mn and 2 Sc, and corners with 6 La, 1 Mn and 1 Sc. Through its 6 Se, Mn shares faces with 2 La, edges with 4 La, and corners with 2 La and 6 Sc. Through its 6 Se, Sc shares faces with 2 La, edges with 4 La, and corners with 2 La and 6 Mn.", "The formation energy is relative to double hcp La, antiferromagnetic δ-Mn (lower in r²SCAN+rVV10 than its usual form), hcp Sc (ferromagnetic in r²SCAN+rVV10, unlike the real metal; the moments lower that metal by about 40 meV per Sc atom) and trigonal Se.", "The magnetic order is undecided, since the lowest states are too close to rank with confidence.", "Any gap is under 0.05 eV, as the valence and conduction bands touch or nearly do. They are at most 0.01 eV apart.", "Its bands, in r²SCAN+rVV10, touch or overlap only slightly, and that functional can close a real gap."], "on_the_method": {"known_error": "On compounds with a large volume per atom in our tests, it missed measured formation enthalpies by 0.06 eV per atom and volumes by 1.7% on average. Its competing phases and elements may have used any of our builds. Put on one zero, their energies agreed within 0.13 meV per atom in nine of ten, but about one magnetic run in fifty ended in another state."}}, "run_times": {"relaxation_and_ground_state": ["The learned potential PET-OMat, first guess at the structure, which DFT may not use (20 atoms): 7 s on 4 vCPUs (Intel Xeon).", "r²SCAN+rVV10 single point, 13 runs (spin-polarised): from 15 s (20 atoms, 24 k-points) to 2.3 min (40 atoms, 96 k-points) on 16 vCPUs (AMD EPYC), summing to 11 min.", "r²SCAN+rVV10 relaxation (20 atoms, 90 k-points, spin-polarised, 5 steps): 49 s on 16 vCPUs (AMD EPYC).", "r²SCAN+rVV10 single point with band energies, 3 runs (40 atoms, 96 k-points, spin-polarised): from 2.4 min (bands at 37 k-points) to 6.5 min (bands at 169 k-points) on 16 vCPUs (AMD EPYC), summing to 12 min.", "Together these used 6.2 vCPU-hours."]}}